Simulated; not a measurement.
{"formula": "KGdSeS", "space_group": "R3m", "property": "altermagnetism and spin splitting", "method": {"name": "r²SCAN+rVV10", "program": "dft", "known_error": "Its classing of a given order agreed with a second analysis for all 137 antiferromagnets in our tests, so it is as sure as the calculated order and structure."}, "notes": ["These values belong to the calculated collinear order, which may well not be the real one, and another order would have others.", "The remaining notes are on the crystal's structure and ground state.", "The gap in r²SCAN+rVV10 is typically 20 to 30% too narrow, by our tests.", "r²SCAN+rVV10 can choose the wrong magnetic order, or give one to a crystal that really has none."], "structure": {"cell": {"a": 4.142, "c": 22.243}, "sites": [["K", "3a", 0, 0, 0], ["Gd", "3a", 0, 0, 0.4945], ["Se", "3a", 0, 0, 0.2343], ["S", "3a", 0, 0, 0.7625]], "relaxed_in": "r²SCAN+rVV10", "starting_structure": "a calculated one from the Open Quantum Materials Database"}, "values": {"is_altermagnet": false, "largest_spin_moment_within_a_sphere_μB": 6.97}, "ground_state": {"method": "r²SCAN+rVV10", "program": "dft", "energy_above_hull_meV_per_atom": 4, "magnetic_order": "antiferromagnetic"}, "notes_on_the_results": {"notes": ["In the calculated order, spins are opposed in 2/3 of the Gd–Gd pairs at 4.14 Å. The real crystal's pattern can be another.", "It isn't an altermagnet, since a translation takes one spin's atoms to the other's, which makes the two spins' bands the same at every k-point. None of the orders that were searched is one."]}}